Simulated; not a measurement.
{"formula": "La2CoCu", "space_group": "P2_1/m", "property": "Bader charges", "method": {"name": "r²SCAN, with Bader's analysis of the density", "program": "our DFT code", "known_error": "In our tests on over 100 crystals, our DFT code's and VASP's mean charges of an element differed by 0.01 e in the median, and by about 0.3 e at most, in perchlorates, where our DFT code's match a calculation with all the electrons."}, "notes": ["A Bader charge is not an oxidation state: in a salt it's usually smaller, and in an alloy it also counts how the atoms share the space.", "Our own script averages the atoms' charges, and gives any maximum of the density on a bond between two like atoms of a non-metal or metalloid to those atoms.", "Electrons between the atoms, as in an electride, count as an atom's unless the density has a maximum there.", "The remaining notes are on the crystal's structure and ground state.", "r²SCAN puts the magnetic metals Cr, Fe and Co too low in energy beside many of their compounds, so one that has been made can seem unstable, most of all where that element is among its competing phases.", "r²SCAN can give a metal moments that are too large, or that the real one lacks, and can choose the wrong order."], "structure": {"cell": {"a": 5.479, "b": 4.641, "c": 8.037, "beta": 111.83}, "sites": [["La", "2e", 0.1983, 0.25, 0.4248], ["La", "2e", 0.2259, 0.25, 0.9342], ["Co", "2e", 0.6319, 0.25, 0.2777], ["Cu", "2e", 0.6212, 0.25, 0.7749]], "relaxed_in": "r²SCAN", "starting_structure": "a calculated one from the Alexandria database"}, "values": {"mean_charges_e": {"La": 1.07, "Co": -1.12, "Cu": -1.03}, "mean_basin_volumes_Å3": {"La": 25.1, "Co": 22.7, "Cu": 21.9}}, "ground_state": {"method": "r²SCAN", "program": "our DFT code", "energy_above_hull_meV_per_atom": 104, "magnetic_order": "antiferromagnetic"}, "run_times": {"this_property": ["Our DFT code, r²SCAN single point with Bader charges (16 atoms, 240 k-points, spin-polarised): 69 s on 16 vCPUs (AMD EPYC)."]}}